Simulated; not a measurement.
{"formula": "Sr2CeNpP4", "space_group": "P2/m", "property": "orbital make-up of the electronic states", "method": {"name": "r²SCAN+rVV10, with Löwdin's projections of the states", "program": "our DFT code", "known_error": "In our tests on 61 crystals, our DFT code and VASP agreed within 0.05 eV on a centre and 1 point on a share nine times in ten, but another choice of orbitals often changes a share by 10 to 60% of itself, and typically moves a centre by 0.1 eV, or by 0.3 for an early metal's d and 0.7 for a metal's p."}, "notes": ["Our DFT code projects the states on free atoms' orbitals, made orthogonal by Löwdin's method, and our own script averages over energy, so counts and shares are approximate.", "A shell's centre is the mean energy of the middle 80% of its filled states, over all its element's atoms, and its marks are the means around their 10% and 90% points. Its count includes its share of the bonds, so a formally empty shell has one too.", "In reality the 5f states of Np are much changed by spin–orbit coupling and by correlation, which are left out, so their figures are only a rough guide.", "The shares of the highest filled and the lowest empty state are means over any states that are degenerate with them. Those within 0.3 eV can differ, since a flatter band nearby can outweigh that state.", "The rest of the states lies in shells that aren't named, such as most elements' outer s, or in no orbital, as between the atoms. Most metals' empty p shells aren't projected on, so their neighbours' counts and shares take in part of that weight.", "The empty d shell of Sr is projected on for the shares, and not for the counts.", "The d shells of Sr, Ce and Np are wide enough to take in part of the neighbours' states, so their weight in the filled states can be too high.", "These states are calculated without spin–orbit coupling, which would split Ce 4f.", "The remaining notes are on the crystal's structure and ground state.", "r²SCAN leaves the 4f electron of trivalent Ce at the Fermi level, which can make an insulator a metal. A partly filled 4f shell has several states in r²SCAN, and a calculation can end in one that is up to 0.1 eV per atom above the lowest.", "A partly filled 5f shell has several states in r²SCAN, and a calculation can end in one that is up to 0.1 eV per atom above the lowest, with another gap and another ranking of the magnetic orders.", "The ground state's moments on neptunium are the spins alone, without the orbital moments that spin–orbit coupling brings. The real moments on neptunium, and their order, may be quite different, or they may vanish.", "r²SCAN+rVV10 can choose the wrong magnetic order, or give one to a crystal that really has none."], "caution": "The crystal's structure or ground state is in some doubt; see the notes after the results.", "structure": {"cell": {"a": 7.258, "b": 4.181, "c": 7.295, "beta": 109.26}, "sites": [["Sr", "1a", 0, 0, 0], ["Sr", "1e", 0.5, 0.5, 0], ["Ce", "1f", 0, 0.5, 0.5], ["Np", "1g", 0.5, 0, 0.5], ["P", "2m", 0.2422, 0, 0.7169], ["P", "2n", 0.2636, 0.5, 0.2838]], "relaxed_in": "r²SCAN+rVV10", "starting_structure": "a calculated one from the Alexandria database"}, "values": {"filled_shells": {"Ce 5d": {"electrons_per_atom": 2.3, "centre_eV": null, "lower_mark_eV": null, "upper_mark_eV": -1.0}, "Ce 4f": {"electrons_per_atom": 1.0, "centre_eV": -0.74, "lower_mark_eV": -1.7, "upper_mark_eV": -0.3}, "Np 6d": {"electrons_per_atom": 2.5, "centre_eV": null, "lower_mark_eV": null, "upper_mark_eV": -1.1}, "Np 5f": {"electrons_per_atom": 3.9, "centre_eV": -0.94, "lower_mark_eV": -1.7, "upper_mark_eV": -0.3}, "P 3p": {"electrons_per_atom": 4.1, "centre_eV": -1.53, "lower_mark_eV": -2.7, "upper_mark_eV": -0.6}}, "shares_within_0.3_eV_of_the_valence_band_top_percent": {"P 3p": 38, "Np 5f": 36, "Ce 4f": 15, "Sr 4d": 5, "Ce 5d": 3, "Np 6d": 1, "the rest": 2}, "shares_within_0.3_eV_of_the_conduction_band_bottom_percent": {"Ce 4f": 81, "Np 5f": 11, "Sr 4d": 3, "Np 6d": 2, "Ce 5d": 1, "P 3p": 1, "the rest": 1}, "shares_of_the_highest_filled_state_percent": {"P 3p": 38, "Ce 4f": 32, "Np 5f": 28, "Sr 4d": 1, "the rest": 1}, "shares_of_the_lowest_empty_state_percent": {"Ce 4f": 50, "Np 5f": 34, "Sr 4d": 8, "Np 6d": 3, "Ce 5d": 2, "P 3p": 2, "the rest": 2}}, "ground_state": {"method": "r²SCAN+rVV10", "program": "our DFT code", "energy_above_hull_meV_per_atom": 11, "magnetic_order": "antiferromagnetic"}, "notes_on_the_results": {"notes": ["Part of Ce 5d lies far down, among the s bands, which pull its lower mark down to −8.9 eV, and can pull its centre too, which comes out at −2.59 eV, so neither is given as a value.", "Part of Np 6d lies far down, among the s bands, which pull its lower mark down to −9.0 eV, and can pull its centre too, which comes out at −2.94 eV, so neither is given as a value.", "Energies are from the valence-band top, and states are counted down to −12 eV, or −17 for Ce 5d, Np 6d and P 3p. A shell may have gaps between its marks, so its centre is a mean and needn't be a level. Weight in a distant band can pull a mark far out, and the centre too.", "The remaining notes are on the crystal's structure and ground state.", "At its size, the gap in r²SCAN+rVV10 is typically 20 to 40% too narrow, by our tests, and can be under half the real one.", "Its Ce comes out tetravalent, with no moment, which is doubtful in a compound without N, O, F or Cl: in our tests Ce was trivalent in all 30 such compounds that had a gap and a measured structure, though most of their formulas ask for that. So the real crystal, if it exists, may have moments on Ce, and then a narrower gap or none, whatever the method's usual error."]}, "run_times": {"this_property": ["Our DFT code, r²SCAN+rVV10 single point with density of states, 2 runs (16 atoms, 5×5×5 k-mesh, 8×8×8 k-mesh for the density of states, spin-polarised): 3.0 to 3.1 min each on 16 vCPUs (Intel Xeon).", "Of these, the runs added for the analysis of the shells (methods run: r²SCAN+rVV10) used 50 vCPU-minutes.", "Of these, the runs added for the analysis of the band edges (methods run: r²SCAN+rVV10) used 47 vCPU-minutes.", "A calculation may also rest on runs that weren't added for it."]}}